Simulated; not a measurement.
{"formula": "Ca4LaZn5", "space_group": "P4/mmm", "property": "a calculation that gave no result", "of": {"calculation": "magnetocrystalline anisotropy", "settings": {"functional": "r2SCAN", "self-consistent": false}}, "method": {"name": "magnetocrystalline anisotropy, for the crystal as relaxed in r²SCAN", "program": "dft"}, "caution": "The crystal's structure or ground state is in some doubt; see the notes after the results.", "structure": {"cell": {"a": 3.674, "c": 18.423}, "sites": [["Ca", "2g", 0, 0, 0.2038], ["Ca", "2g", 0, 0, 0.4008], ["La", "1a", 0, 0, 0], ["Zn", "1d", 0.5, 0.5, 0.5], ["Zn", "2h", 0.5, 0.5, 0.1048], ["Zn", "2h", 0.5, 0.5, 0.3034]], "relaxed_in": "r²SCAN", "starting_structure": "a calculated one from the Alexandria database"}, "ground_state": {"method": "r²SCAN", "program": "dft", "energy_above_hull_meV_per_atom": 30, "magnetic_order": "ferromagnetic", "kind_of_order_is_decided_in_this_method": false}, "notes_on_the_results": {"notes": ["The anisotropy is not settled, since the spins' response to spin–orbit coupling could not be solved.", "The remaining notes are on the crystal's structure and ground state.", "The magnetic order is undecided, since a rougher run with opposed spins, which are slight within the atomic spheres, ended near or below parallel spins and wasn't followed up. DFT often gives a metal weak moments that the real one lacks, so this one's may not be real."]}, "run_times": {"this_calculation": ["r²SCAN single point with force-theorem magnetic anisotropy, stopped by an error (10 atoms, 162 k-points, spin-polarised): 32 s on 16 vCPUs (AMD EPYC)."]}}